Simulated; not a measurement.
{"formula": "LiRaLaTeO6", "space_group": "F-43m", "property": "electric field gradients and quadrupole couplings", "method": {"name": "r²SCAN", "program": "dft", "known_error": "In our tests on 74 crystals, 83 quadrupole couplings of various elements lay typically 10% from the measured ones, and within 25% four times in five, though small ones can be far off."}, "notes": ["The gradients are for atoms at rest. Vzz is the tensor's principal value of largest size. A coupling is the size of eQVzz/h, for the isotope's tabulated quadrupole moment Q (Stone, IAEA, INDC(NDS)-0833, 2021).", "Spin–orbit coupling is left out, which can move the gradients at and beside Te. In our tests it moved some heavy elements' by next to nothing, and Bi's in Bi₂Se₃ by over half.", "The remaining notes are on the crystal's structure and ground state.", "Nearly all the compounds of Ra from which the hull is built are copies of like elements' compounds, so a missing competing phase is likelier than usual.", "The gap in r²SCAN is typically 20 to 30% too narrow, by our tests."], "values": {"sites": {"Li": {"Vzz_1e21_V_per_m2": 0.0}, "Ra": {"Vzz_1e21_V_per_m2": 0.0}, "La": {"Vzz_1e21_V_per_m2": 0.0}, "Te": {"Vzz_1e21_V_per_m2": 0.0}, "O": {"Vzz_1e21_V_per_m2": 8.97, "asymmetry": 0.71, "Vzz_axis": "along ⟨100⟩ (along its bonds to Li and Te)", "isotope": "17O", "quadrupole_coupling_size_MHz": 5.55, "highest_NQR_line_MHz": 1.54}}}, "structure": {"cell": {"a": 8.091}, "sites": [["Li", "4a", 0, 0, 0], ["Ra", "4c", 0.25, 0.25, 0.25], ["La", "4d", 0.75, 0.75, 0.75], ["Te", "4b", 0.5, 0.5, 0.5], ["O", "24f", 0.2621, 0, 0]], "relaxed_in": "r²SCAN", "starting_structure": "a guess, made by putting other elements into another crystal's structure, with its cell estimated from like compounds, by learned potentials and a fit to DFT's volumes"}, "ground_state": {"method": "r²SCAN", "program": "dft", "energy_above_hull_meV_per_atom": 49, "magnetic_order": "none"}, "notes_on_the_results": {"notes": ["By Löwdin's projections, O's p orbital along the axis of Vzz holds 1.54 electrons, and the two across it 1.76 each on average. These counts move charge from anions to cations, so they compare only between sites with like neighbours, and to about 0.03 electron. In our tests such counts followed large changes of a gradient, but not always those of about 10%."]}, "run_times": {"this_property": ["r²SCAN single point with electric field gradients (10 atoms, 7×7×7 k-mesh): 12 s on 4 vCPUs (Intel Xeon).", "r²SCAN single point (10 atoms, 7×7×7 k-mesh): 15 s on 4 vCPUs (Intel Xeon).", "Together these used 1.8 vCPU-minutes."]}}